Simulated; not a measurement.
{"formula": "Si2ON2", "space_group": "Cmc2_1", "property": "relaxed structure and ground state", "method": {"name": "LDA", "program": "dft", "in_general": "The crystal is relaxed with density functional theory in a plane-wave PAW code, using LDA, the local density approximation, with spin. DFT starts from a learned potential's guess (PET-MAD or PET-OMat) where that lies near the starting structure, and from the starting structure too where the guess goes far. A few collinear magnetic orders are tried wherever a moment survives, and the relaxation keeps the starting symmetry unless such an order lowers it. All this is at 0 K, for perfectly ordered crystals, without zero-point energy, spin–orbit coupling, a Hubbard U or long-range dispersion forces.", "caveats": ["Its PAW files were made for PBE, and in tests two programs' LDA formation energies typically differed by 0.01 eV per atom, and by 0.02 in oxides."]}, "values": {"volume_Å3_per_atom": 11.74, "density_g_per_cm3": 2.83, "formation_energy_eV_per_atom": -1.965, "band_gap_eV": 4.99, "least_direct_gap_eV": 4.99, "magnetic_order": "none"}, "structure": {"cell": {"a": 8.86, "b": 5.482, "c": 4.833}, "sites": [["Si", "8b", 0.1767, 0.1509, 0], ["O", "4a", 0, 0.2107, 0.0523], ["N", "8b", 0.2185, 0.1238, 0.655]], "relaxed_in": "LDA", "starting_structure": "a measured one from the Crystallography Open Database", "before_relaxation": {"space_group": "Cmc2_1", "cell": {"a": 8.872, "b": 5.492, "c": 4.849}, "sites": [["Si", "8b", 0.1768, 0.1511, 0], ["O", "4a", 0, 0.2127, 0.0515], ["N", "8b", 0.219, 0.1229, 0.6548]]}}, "measured": ["Measured at an unlisted temperature: a = 8.872 Å, b = 5.492 Å and c = 4.849 Å (Sjöberg et al., Acta Crystallographica C, 1991; COD 2000185). The relaxed volume is 0.7% smaller. In the measured cell, the relaxed fractional coordinates put every atom within 0.02 Å of its measured place."], "notes_on_the_results": {"notes": ["Relaxed Si₂ON₂: space group Cmc2_1, 10 atoms in the primitive cell, 11.74 Å³ per atom, 2.83 g/cm³", "Neighbours: Si has 1 O at 1.62 Å and 3 N (1 at 1.71 and 2 at 1.72 Å) [SiON₃ tetrahedron]. O has 2 Si at 1.62 Å (150° apart). N has 3 Si (1 at 1.71 and 2 at 1.72 Å). The shortest Si–Si distance is 2.93 Å.", "Formation energy: −1.965 eV per atom, from Si (space group Fd-3m), O₂ molecules and N₂ molecules.", "Magnetism: no moments survive from a start with parallel spins.", "Band gap (LDA): 4.99 eV, direct, at Γ."]}, "run_times": {"this_calculation": ["LDA single point, 2 runs (10 atoms): 6 s (96 k-points, spin-polarised) and 10 s (360 k-points) on 4 vCPUs (AMD EPYC).", "LDA relaxation (10 atoms, 96 k-points, 7 steps): 8 s on 4 vCPUs (AMD EPYC).", "LDA single point with band energies, 2 runs (10 atoms, 96 k-points): 5 s (bands at 4 k-points) and 13 s (bands at 100 k-points) on 4 vCPUs (AMD EPYC).", "Together these used 2.8 vCPU-minutes."]}}